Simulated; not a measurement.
{"formula": "Sr2LaCu3O6", "space_group": "P4/mmm", "property": "relaxed structure and formation energy", "method": {"name": "r²SCAN", "program": "dft", "known_error": "On oxides and halides in our tests, it missed measured formation enthalpies by 0.07 eV per atom and volumes by 1% on average. Its competing phases and elements may have used any of our builds. Put on one zero, their energies agreed within 0.13 meV per atom in nine of ten, but about one magnetic run in fifty ended in another state."}, "notes": ["A learned potential took the relaxation's first steps, and DFT finished it. No distortion of lower symmetry was looked for, except any that an order of spins or orbitals brings, so the crystal may be unstable against one.", "The hull is built from a list of measured and predicted phases of these elements, in the same method. Most of those were relaxed by a learned potential and then loosely by DFT, which in a few left the potential's cell as it was.", "In our tests the cohesive energies of 22 transition metals missed by 0.4 eV per atom on average, and a compound carries its elements' errors in proportion.", "A label such as Cu1 counts that element's sites, in the structure's order.", "The formation energy is relative to fcc Sr (ferromagnetic in r²SCAN, unlike the real metal; the moments lower that metal by about 8 meV per Sr atom), double hcp La, fcc Cu and O₂ molecules.", "Our list of phases has no other structure of this formula, so none was compared.", "r²SCAN binds monovalent Cu in oxides too weakly against divalent Cu and the metal, by about 0.1 eV for each Cu atom in our test against measurement. So it makes Cu₂O unstable against CuO and Cu, though the real one is stable.", "Its gap is called direct or indirect in the zone of the magnetic cell, which is twice as large as the crystal's primitive cell and folds its bands.", "r²SCAN can choose the wrong magnetic order, or give one to a crystal that really has none."], "caution": "Some of these results are doubtful; see the notes after them.", "structure": {"cell": {"a": 3.838, "c": 11.68}, "sites": [["Sr", "2g", 0, 0, 0.3059], ["La", "1a", 0, 0, 0], ["Cu", "1d", 0.5, 0.5, 0.5], ["Cu", "2h", 0.5, 0.5, 0.155], ["O", "2h", 0.5, 0.5, 0.3465], ["O", "4i", 0, 0.5, 0.1388]], "relaxed_in": "r²SCAN", "before_relaxation": {"source": "a calculated one from the Alexandria database", "space_group": "P4/mmm", "cell": {"a": 3.867, "c": 11.819}, "sites": [["Sr", "2g", 0, 0, 0.3052], ["La", "1a", 0, 0, 0], ["Cu", "1d", 0.5, 0.5, 0.5], ["Cu", "2h", 0.5, 0.5, 0.1547], ["O", "2h", 0.5, 0.5, 0.3464], ["O", "4i", 0, 0.5, 0.1368]]}}, "values": {"formation_energy_eV_per_atom": -2.098, "energy_above_hull_meV_per_atom": 34, "cohesive_energy_eV_per_atom": 5.12, "band_gap_eV": 0.32, "gap_is_direct": false, "least_direct_gap_eV": 0.54, "density_g_per_cm3": 5.8, "volume_Å3_per_atom": 14.34, "magnetic_order": "antiferromagnetic", "kind_of_order_is_decided_in_this_method": true, "net_moment_μB_per_formula_unit": 0.0, "dimensions_of_bonding": 3, "is_polar": false, "nearest_neighbours_Å": {"Cu–O": 1.79, "La–O": 2.51, "Sr–O": 2.74}, "neighbours": {"Sr": "8 O (4 at 2.74 and 4 at 2.76 Å)", "La": "8 O at 2.51 Å [LaO₈ cube]", "Cu1": "2 O at 1.79 Å (180° apart)", "Cu2": "5 O (4 at 1.93 and 1 at 2.24 Å) [CuO₅ square pyramid]", "O1": "2 Cu at 1.79 and 2.24 Å (180° apart) and 4 Sr at 2.76 Å", "O2": "2 Cu at 1.93 Å (169° apart), 2 La at 2.51 Å and 2 Sr at 2.74 Å"}, "shortest_distances_of_other_pairs_Å": {"Sr–Cu": 3.24, "La–Cu": 3.26, "Sr–La": 3.57, "Cu–Cu": 3.62, "Sr–Sr": 3.84, "La–La": 3.84}, "lowest_mixture_of_other_formulas": [{"formula": "SrCuO2", "space_group": "Cmcm", "share_of_atoms": 0.667, "formation_energy_eV_per_atom": -1.941, "structure_is_from": "the Materials Project"}, {"formula": "La2CuO4", "space_group": "I4/mmm", "share_of_atoms": 0.292, "formation_energy_eV_per_atom": -2.874, "structure_is_from": "the Materials Project"}, {"formula": "Cu", "share_of_atoms": 0.042}], "energy_above_that_mixture_meV_per_atom": 34}, "notes_on_the_results": {"notes": ["Through its 8 O, Sr shares faces with 4 Sr, 1 La and 4 Cu, and corners with 4 Sr, 4 La and 4 Cu. Through its 8 O, La shares faces with 2 Sr, edges with 4 La and 8 Cu, and corners with 8 Sr. Through its 2 O, Cu1 shares corners with 8 Sr and 2 Cu (Cu–O–Cu 180°). Through its 5 O, Cu2 shares faces with 4 Sr, edges with 4 La, and corners with 5 Cu (Cu–O–Cu 169 to 180°).", "Without a U, the gap in r²SCAN of a compound with moments on an open d shell can be several times too narrow."]}, "run_times": {"relaxation_and_ground_state": ["The learned potential PET-MAD, first guess at the structure, which DFT may not use (12 atoms): 14 s on 4 vCPUs (AMD EPYC).", "r²SCAN single point, 14 runs: from 10 s (12 atoms, 144 k-points, light settings) to 31 s (24 atoms, 72 k-points, spin-polarised, light settings) on 4 vCPUs (AMD EPYC), summing to 4.6 min.", "r²SCAN single point (24 atoms, 128 k-points, spin-polarised): 19 s on 16 vCPUs (AMD EPYC).", "r²SCAN relaxation, 6 runs (spin-polarised): from 13 s (12 atoms, 256 k-points, 6 steps) to 32 s (24 atoms, 128 k-points, 5 steps) on 16 vCPUs (AMD EPYC), summing to 1.8 min.", "r²SCAN single point with band energies, 2 runs (24 atoms, 128 k-points, spin-polarised): 31 s (bands at 63 k-points) and 31 s (bands at 19 k-points) on 16 vCPUs (AMD EPYC).", "Together these used 69 vCPU-minutes."]}}